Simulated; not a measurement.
{"formula": "PbYbF7", "space_group": "P2_1", "property": "refractive index and optical absorption", "method": {"name": "r²SCAN by independent particles, moved to HSE06's gap, without excitons, local fields, phonons or spin–orbit coupling", "program": "dft", "known_error": "We have no test on compounds of ytterbium, and in our tests on 54 other crystals with direct gaps over 1.2 eV, it missed the refractive index measured below the gap by 3% on average."}, "notes": ["Spin–orbit coupling, which is left out, splits a partly filled f shell, and may change the gap and this spectrum markedly.", "The onsets share the error of HSE06's gap. We have no test on such magnets, and in our tests on 44 magnetic insulators of 3d metals HSE06 missed the measured gap by 0.7 eV on average.", "The remaining notes are on the crystal's structure and ground state.", "r²SCAN binds trivalent Yb too weakly, by about 0.6 eV for each Yb atom beyond its usual error, and divalent YbCl₂ by 0.4, in our tests against measurement. It also puts Yb's filled 4f levels too high, which narrows the gap of a compound of divalent Yb or closes it.", "Beside the open 4f shell of trivalent Ce, Eu or Yb, the gap in r²SCAN usually opens at the 4f levels, and was 4 to 8 times too narrow in our tests on five oxides.", "With spin–orbit coupling a gap in r²SCAN is usually too narrow, so it needn't be nearer the real one than the gap without.", "r²SCAN can choose the wrong magnetic order, or give one to a crystal that really has none."], "caution": "Some of these results are doubtful; see the notes after them.", "values": {"refractive_index_at_long_wavelengths": 1.49, "electronic_permittivity": 2.23, "refractive_index_at_589_nm": 1.5, "refractive_index_at_589_nm_by_polarisation": {"at 11° from a": 1.49, "along b": 1.5, "at 23° from c": 1.51}, "birefringence_at_long_wavelengths": 0.018, "birefringence_at_589_nm": 0.019, "abbe_number": 77, "onset_of_direct_absorption_at_1_per_μm_eV": 4.97, "onset_above_band_gap_eV": 0.01, "onset_of_direct_absorption_at_10_per_μm_eV": 6.89, "direct_absorption_at_589_nm_per_μm": 0, "efficiency_of_an_ideal_solar_cell_0.5_μm_thick_by_direct_absorption_percent": 0.0}, "structure": {"cell": {"a": 5.958, "b": 5.673, "c": 8.201, "beta": 102.6}, "sites": [["Pb", "2a", 0.1876, 0, 0.2699], ["Yb", "2a", 0.3468, 0.9925, 0.8123], ["F", "2a", 0.0347, 0.2143, 0.7352], ["F", "2a", 0.1065, 0.6979, 0.7365], ["F", "2a", 0.1192, 0.9733, 0.0131], ["F", "2a", 0.242, 0.9859, 0.5257], ["F", "2a", 0.3664, 0.3185, 0.2851], ["F", "2a", 0.4806, 0.795, 0.2926], ["F", "2a", 0.4955, 0.7122, 0.9826]], "relaxed_in": "r²SCAN", "starting_structure": "a guess, made by putting other elements into another crystal's structure, and relaxing or resizing it with learned potentials"}, "ground_state": {"method": "r²SCAN", "program": "dft", "energy_above_hull_meV_per_atom": 0, "magnetic_order": "ferromagnetic", "kind_of_order_is_decided_in_this_method": false}, "notes_on_the_results": {"notes": ["The shift to HSE06's gap, of 3.81 eV, is probably set by d or f levels. It would then be false for the other transitions, and this spectrum far from the real one.", "Every transition is moved up by 3.81 eV, which makes the least direct gap 4.97 eV, as in HSE06. That is also its band gap, to within 0.02 eV.", "The transition across r²SCAN's least direct gap, at Γ, is forbidden or nearly so: its Kane energy 2|p|²/m is under 0.01 eV. No transition at that point up to 3.0 eV higher has a mean Kane energy of 1 eV.", "Some polarisation reaches 1 per μm at 4.97 eV, but from 5.20 to 5.96 eV none does, and only at 6.45 eV do they all. The first polarisation lies along b and the last at 23° from c, 90° apart. In between, the strongest absorption falls back to 0.00 per μm, at 5.34 eV.", "Up to 12 eV, the mean ε₂, smoothed by 0.1 eV, has peaks of 0.34 at 6.9 eV, 0.87 at 7.9 eV, 1.4 at 8.8 eV and 4.3 at 11.3 eV.", "The shift exceeds the gap that it corrects, so the strength of the absorption near the edge is uncertain. Where that absorption is strong, the index is uncertain too, even at long wavelengths. In a magnet one shift for all transitions is crude, and those within an ion's own shell, which colour many such crystals, are missing. With Pb, spin–orbit coupling could lower the edge by anything from almost nothing to about 1.2 eV, and no value from this spectrum is corrected for that. If p, d or f levels of Pb form a band edge, spin–orbit coupling mixes them, which can brighten a weak or forbidden transition, though not one that parity forbids, and can shrink the spread between polarisations. r²SCAN misplaces the f levels of Yb, so the transitions from or to them are unreliable.", "A weaker band lies below the main absorption, and the onset at 1 per μm may be either's.", "The remaining notes are on the crystal's structure and ground state.", "The magnetic order is undecided, since the lowest states are too close to rank with confidence.", "The gap depends on the order: in r²SCAN and on the same k-points, another state, with opposed spins and no net moment, has a gap that is 0.09 eV wider."]}, "run_times": {"this_property": ["HSE06 single point with band energies (18 atoms, 30 k-points, bands at 6 k-points, spin-polarised): 10 min on 16 vCPUs (AMD EPYC).", "r²SCAN single point with independent-particle optics, 2 runs (18 atoms, 160 k-points, spin-polarised): 8.9 min (1 k-point for the optics, 34 empty bands) and 12 min (67 empty bands, k·p interpolation between the k-points) on 16 vCPUs.", "Together these used 8.2 vCPU-hours."]}}